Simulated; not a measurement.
{"series": "Core levels of the products of the adsorption of the methylaluminium chlorides on Si(100)-(2×1), with one F on each dimer atom", "what_changes": "the number of Cl", "about": "These values are gathered from the members' own records, and the series may have further members that aren't given here. A pair of members is compared in the methods that have both. The methods disagree on it if two put it in opposite orders, each by more than any stated margin, and it's otherwise too close to tell if one is within that margin. Signs are counted likewise. A percentage is null where the mean size is within the margin. Agreement between methods doesn't show that they're right.", "quantities": [{"quantity": "Al 2p3/2 binding energy from the clean face's vacuum level, in eV", "methods_and_checks": ["Plane-wave PAW DFT in VASP 6.6.1, as the difference of total energies with and without a core hole, corrected on a surface for the hole's periodic images. Each functional takes the same structure, which r²SCAN+rVV10 in our DFT code relaxed, mostly from a learned potential's proposal. Each element's binding energies are tied to one measured line, so the functionals' agreement on their size shows little, and it's their changes between members that test them. The runs have a frozen core, and on our test molecules r²SCAN's 2p shifts of Al, Si, P and S were on average 6 to 7% larger than all-electron PySCF's, by up to 0.6 eV, and some metals' were off by as large a share or more. A small shift whose initial- and final-state parts nearly cancel can be off by a larger one. A member with unlike atoms of an element gives the sort that its note names. Unless the quantity names an element, that atom can be of another element from one member to the next, as the one that binds comes first. Outside metals each face has its own zero, its vacuum level, so a change of binding energy between faces includes that of their potentials, and spectra wouldn't show it as it stands. Members can differ in their site and coverage, and their own records have the known errors."], "members": [{"member": "AlMe3", "note": "2p3/2 of Al in C2H6Al, bonded to 2 C, and to 2 F of the surface; its sort is unchecked against measurements", "r²SCAN": 79.7, "HSE06": 79.7, "PBEsol": 79.52}, {"member": "AlMe2Cl", "note": "2p3/2 of Al in CH3AlCl, bonded to C and Cl, and to 2 F of the surface; its sort is unchecked against measurements", "r²SCAN": 80.85, "HSE06": 80.86, "PBEsol": 80.6}, {"member": "AlCl3", "note": "2p3/2 of Al in AlCl2, bonded to 2 Cl, and to 2 F of the surface; its sort is unchecked against measurements", "r²SCAN": 81.44, "HSE06": 81.45, "PBEsol": 81.1}], "agreement": {"margin": 0.1, "all methods": {"on_each_member's_sign": {"agree": 3, "disagree": 0}, "on_each_pair's_order": {"agree": 3, "disagree": 0}}, "HSE06 against r²SCAN": {"on_each_member's_sign": {"agree": 3, "disagree": 0}, "on_each_pair's_order": {"agree": 3, "disagree": 0}, "mean_difference": 0.00667, "mean_absolute_difference_as_percent_of_the_mean_size": 0.0, "mean_absolute_difference_in_changes_between_members_as_percent_of_their_mean_size": 0.6}, "PBEsol against r²SCAN": {"on_each_member's_sign": {"agree": 3, "disagree": 0}, "on_each_pair's_order": {"agree": 3, "disagree": 0}, "mean_difference": -0.257, "mean_absolute_difference_as_percent_of_the_mean_size": 0.3, "mean_absolute_difference_in_changes_between_members_as_percent_of_their_mean_size": 9.2}}}, {"quantity": "shift of the named atom's line from the free molecule's, in eV", "methods_and_checks": ["Plane-wave PAW DFT in VASP 6.6.1, as the difference of total energies with and without a core hole, corrected on a surface for the hole's periodic images. Each functional takes the same structure, which r²SCAN+rVV10 in our DFT code relaxed, mostly from a learned potential's proposal. Each element's binding energies are tied to one measured line, so the functionals' agreement on their size shows little, and it's their changes between members that test them. The runs have a frozen core, and on our test molecules r²SCAN's 2p shifts of Al, Si, P and S were on average 6 to 7% larger than all-electron PySCF's, by up to 0.6 eV, and some metals' were off by as large a share or more. A small shift whose initial- and final-state parts nearly cancel can be off by a larger one. A member with unlike atoms of an element gives the sort that its note names. Unless the quantity names an element, that atom can be of another element from one member to the next, as the one that binds comes first. Outside metals each face has its own zero, its vacuum level, so a change of binding energy between faces includes that of their potentials, and spectra wouldn't show it as it stands. Members can differ in their site and coverage, and their own records have the known errors."], "members": [{"member": "AlMe3", "note": "2p3/2 of Al in C2H6Al, bonded to 2 C, and to 2 F of the surface; counted from free AlMe3's Al bonded to 3 C; its sort is unchecked against measurements", "r²SCAN": 0.36, "HSE06": 0.4, "PBEsol": 0.21}, {"member": "AlMe2Cl", "note": "2p3/2 of Al in CH3AlCl, bonded to C and Cl, and to 2 F of the surface; counted from free AlMe2Cl's Al bonded to 2 C and Cl; its sort is unchecked against measurements", "r²SCAN": 0.39, "HSE06": 0.42, "PBEsol": 0.23}, {"member": "AlCl3", "note": "2p3/2 of Al in AlCl2, bonded to 2 Cl, and to 2 F of the surface; counted from free AlCl3's Al bonded to 3 Cl; its sort is unchecked against measurements", "r²SCAN": -1.2, "HSE06": -1.19, "PBEsol": -1.31}], "agreement": {"margin": 0.1, "all methods": {"on_each_member's_sign": {"agree": 3, "disagree": 0}, "on_each_pair's_order": {"agree": 2, "disagree": 0, "too_close_to_tell": 1}}, "HSE06 against r²SCAN": {"on_each_member's_sign": {"agree": 3, "disagree": 0}, "on_each_pair's_order": {"agree": 2, "disagree": 0, "too_close_to_tell": 1}, "mean_difference": 0.0267, "mean_absolute_difference_as_percent_of_the_mean_size": 4.1, "mean_absolute_difference_in_changes_between_members_as_percent_of_their_mean_size": 1.9}, "PBEsol against r²SCAN": {"on_each_member's_sign": {"agree": 3, "disagree": 0}, "on_each_pair's_order": {"agree": 2, "disagree": 0, "too_close_to_tell": 1}, "mean_difference": -0.14, "mean_absolute_difference_as_percent_of_the_mean_size": 21.5, "mean_absolute_difference_in_changes_between_members_as_percent_of_their_mean_size": 3.1}}}, {"quantity": "C 1s binding energy from the clean face's vacuum level, in eV", "methods_and_checks": ["Plane-wave PAW DFT in VASP 6.6.1, as the difference of total energies with and without a core hole, corrected on a surface for the hole's periodic images. Each functional takes the same structure, which r²SCAN+rVV10 in our DFT code relaxed, mostly from a learned potential's proposal. Each element's binding energies are tied to one measured line, so the functionals' agreement on their size shows little, and it's their changes between members that test them. The runs have a frozen core, and on our test molecules r²SCAN's 2p shifts of Al, Si, P and S were on average 6 to 7% larger than all-electron PySCF's, by up to 0.6 eV, and some metals' were off by as large a share or more. A small shift whose initial- and final-state parts nearly cancel can be off by a larger one. A member with unlike atoms of an element gives the sort that its note names. Unless the quantity names an element, that atom can be of another element from one member to the next, as the one that binds comes first. Outside metals each face has its own zero, its vacuum level, so a change of binding energy between faces includes that of their potentials, and spectra wouldn't show it as it stands. Members can differ in their site and coverage, and their own records have the known errors."], "members": [{"member": "AlMe3", "note": "1s of C in CH3, bonded to 3 H, and to Si of the surface; its sort is unchecked against measurements", "r²SCAN": 289.94, "HSE06": 290.01, "PBEsol": 289.93}, {"member": "AlMe2Cl", "note": "1s of C in CH3, bonded to 3 H, and to Si of the surface; its sort is unchecked against measurements", "r²SCAN": 289.95, "HSE06": 290.02, "PBEsol": 289.95}], "agreement": {"margin": 0.1, "all methods": {"on_each_member's_sign": {"agree": 2, "disagree": 0}, "on_each_pair's_order": {"agree": 0, "disagree": 0, "too_close_to_tell": 1}}, "HSE06 against r²SCAN": {"on_each_member's_sign": {"agree": 2, "disagree": 0}, "on_each_pair's_order": {"agree": 0, "disagree": 0, "too_close_to_tell": 1}, "mean_difference": 0.07, "mean_absolute_difference_as_percent_of_the_mean_size": 0.0, "mean_absolute_difference_in_changes_between_members_as_percent_of_their_mean_size": null}, "PBEsol against r²SCAN": {"on_each_member's_sign": {"agree": 2, "disagree": 0}, "on_each_pair's_order": {"agree": 0, "disagree": 0, "too_close_to_tell": 1}, "mean_difference": -0.005, "mean_absolute_difference_as_percent_of_the_mean_size": 0.0, "mean_absolute_difference_in_changes_between_members_as_percent_of_their_mean_size": null}}}, {"quantity": "shift from the substrate's own line, of a surface atom that the species has changed, in eV", "methods_and_checks": ["Plane-wave PAW DFT in VASP 6.6.1, as the difference of total energies with and without a core hole, corrected on a surface for the hole's periodic images. Each functional takes the same structure, which r²SCAN+rVV10 in our DFT code relaxed, mostly from a learned potential's proposal. Each element's binding energies are tied to one measured line, so the functionals' agreement on their size shows little, and it's their changes between members that test them. The runs have a frozen core, and on our test molecules r²SCAN's 2p shifts of Al, Si, P and S were on average 6 to 7% larger than all-electron PySCF's, by up to 0.6 eV, and some metals' were off by as large a share or more. A small shift whose initial- and final-state parts nearly cancel can be off by a larger one. A member with unlike atoms of an element gives the sort that its note names. Unless the quantity names an element, that atom can be of another element from one member to the next, as the one that binds comes first. Outside metals each face has its own zero, its vacuum level, so a change of binding energy between faces includes that of their potentials, and spectra wouldn't show it as it stands. Members can differ in their site and coverage, and their own records have the known errors."], "members": [{"member": "AlMe3", "note": "2p3/2 of surface Si bonded to 3 Si, and to C of the species; its sort is unchecked against measurements", "r²SCAN": 0.14, "HSE06": 0.12, "PBEsol": 0.12}, {"member": "AlMe2Cl", "note": "2p3/2 of surface Si bonded to 3 Si, and to C of the species; its sort is unchecked against measurements", "r²SCAN": 0.14, "HSE06": 0.12, "PBEsol": 0.11}, {"member": "AlCl3", "note": "2p3/2 of surface Si bonded to 3 Si, and to Cl of the species; its sort is unchecked against measurements", "r²SCAN": 0.9, "HSE06": 0.91, "PBEsol": 0.82}], "agreement": {"margin": 0.1, "all methods": {"on_each_member's_sign": {"agree": 3, "disagree": 0}, "on_each_pair's_order": {"agree": 2, "disagree": 0, "too_close_to_tell": 1}}, "HSE06 against r²SCAN": {"on_each_member's_sign": {"agree": 3, "disagree": 0}, "on_each_pair's_order": {"agree": 2, "disagree": 0, "too_close_to_tell": 1}, "mean_difference": -0.01, "mean_absolute_difference_as_percent_of_the_mean_size": 4.2, "mean_absolute_difference_in_changes_between_members_as_percent_of_their_mean_size": 3.9}, "PBEsol against r²SCAN": {"on_each_member's_sign": {"agree": 3, "disagree": 0}, "on_each_pair's_order": {"agree": 2, "disagree": 0, "too_close_to_tell": 1}, "mean_difference": -0.0433, "mean_absolute_difference_as_percent_of_the_mean_size": 11.0, "mean_absolute_difference_in_changes_between_members_as_percent_of_their_mean_size": 7.9}}}, {"quantity": "Cl 2p3/2 binding energy from the clean face's vacuum level, in eV", "methods_and_checks": ["Plane-wave PAW DFT in VASP 6.6.1, as the difference of total energies with and without a core hole, corrected on a surface for the hole's periodic images. Each functional takes the same structure, which r²SCAN+rVV10 in our DFT code relaxed, mostly from a learned potential's proposal. Each element's binding energies are tied to one measured line, so the functionals' agreement on their size shows little, and it's their changes between members that test them. The runs have a frozen core, and on our test molecules r²SCAN's 2p shifts of Al, Si, P and S were on average 6 to 7% larger than all-electron PySCF's, by up to 0.6 eV, and some metals' were off by as large a share or more. A small shift whose initial- and final-state parts nearly cancel can be off by a larger one. A member with unlike atoms of an element gives the sort that its note names. Unless the quantity names an element, that atom can be of another element from one member to the next, as the one that binds comes first. Outside metals each face has its own zero, its vacuum level, so a change of binding energy between faces includes that of their potentials, and spectra wouldn't show it as it stands. Members can differ in their site and coverage, and their own records have the known errors."], "members": [{"member": "AlMe2Cl", "note": "2p3/2 of Cl in CH3AlCl, bonded to Al; its sort is unchecked against measurements", "r²SCAN": 204.94, "HSE06": 204.96, "PBEsol": 204.9}, {"member": "AlCl3", "note": "2p3/2 of Cl, bonded to Si of the surface; its sort is unchecked against measurements", "r²SCAN": 205.43, "HSE06": 205.45, "PBEsol": 205.36}], "agreement": {"margin": 0.1, "all methods": {"on_each_member's_sign": {"agree": 2, "disagree": 0}, "on_each_pair's_order": {"agree": 1, "disagree": 0}}, "HSE06 against r²SCAN": {"on_each_member's_sign": {"agree": 2, "disagree": 0}, "on_each_pair's_order": {"agree": 1, "disagree": 0}, "mean_difference": 0.02, "mean_absolute_difference_as_percent_of_the_mean_size": 0.0, "mean_absolute_difference_in_changes_between_members_as_percent_of_their_mean_size": 0.0}, "PBEsol against r²SCAN": {"on_each_member's_sign": {"agree": 2, "disagree": 0}, "on_each_pair's_order": {"agree": 1, "disagree": 0}, "mean_difference": -0.055, "mean_absolute_difference_as_percent_of_the_mean_size": 0.0, "mean_absolute_difference_in_changes_between_members_as_percent_of_their_mean_size": 6.1}}}]}